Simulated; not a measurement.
{"formula": "VFeAs2", "space_group": "Pmn2_1", "property": "relaxed structure and formation energy", "method": {"name": "r²SCAN", "program": "dft", "known_error": "On magnetic metals in our tests, it missed measured formation enthalpies by 0.08 eV per atom and volumes by 2% on average. Its competing phases and elements may have used any of our builds. Put on one zero, their energies agreed within 0.13 meV per atom in nine of ten, but about one magnetic run in fifty ended in another state."}, "notes": ["A learned potential took the relaxation's first steps, and DFT finished it. No distortion of lower symmetry was looked for, except any that an order of spins or orbitals brings, so the crystal may be unstable against one.", "The hull is built from a list of measured and predicted phases of these elements, in the same method. Most of those were relaxed by a learned potential and then loosely by DFT, which in a few left the potential's cell as it was.", "In our tests the cohesive energies of 22 transition metals missed by 0.4 eV per atom on average, and a compound carries its elements' errors in proportion.", "The states at the Fermi level are averaged over about 0.1 eV.", "A label such as As1 counts that element's sites, in the structure's order.", "The formation energy is relative to bcc V, ferromagnetic bcc Fe and black As (not its usual form).", "r²SCAN puts the magnetic metals Cr, Fe and Co too low in energy beside many of their compounds, so one that has been made can seem unstable, most of all where that element is among its competing phases. In our tests, the formation energies of CoSb, Co₂P, Zr₂Co, HfCo₂, FeGe, FeSi and Cr₃Si lay about 0.1 to 0.2 eV per atom above measured ones, but those of Pt's alloys with Cr or Fe (CrPt₃, FePt, FePt₃ and Fe₃Pt) lay about as far below.", "r²SCAN can give a metal moments that are too large, or that the real one lacks, and can choose the wrong order."], "structure": {"cell": {"a": 3.379, "b": 5.675, "c": 6.216}, "sites": [["V", "2a", 0, 0.2444, 0], ["Fe", "2a", 0, 0.7505, 0.1101], ["As", "2a", 0, 0.0578, 0.3779], ["As", "2a", 0, 0.5404, 0.7215]], "relaxed_in": "r²SCAN", "before_relaxation": {"source": "a calculated one from the Open Quantum Materials Database", "space_group": "Pmn2_1", "cell": {"a": 3.344, "b": 5.685, "c": 6.22}, "sites": [["V", "2a", 0, 0.2425, 0], ["Fe", "2a", 0, 0.7486, 0.115], ["As", "2a", 0, 0.0594, 0.3781], ["As", "2a", 0, 0.5457, 0.728]]}}, "values": {"formation_energy_eV_per_atom": -0.355, "energy_above_hull_meV_per_atom": 26, "cohesive_energy_eV_per_atom": 4.12, "band_gap_eV": 0.0, "states_at_fermi_level_per_eV_per_atom": 0.25, "unenhanced_sommerfeld_coefficient_mJ_per_K2_per_mol_of_atoms": 0.58, "density_g_per_cm3": 7.15, "volume_Å3_per_atom": 14.9, "magnetic_order": "ferromagnetic", "kind_of_order_is_decided_in_this_method": true, "net_moment_μB_per_formula_unit": 3.05, "dimensions_of_bonding": 3, "is_polar": true, "nearest_neighbours_Å": {"Fe–As": 2.41, "V–As": 2.41}, "neighbours": {"V": "6 As at 2.41 to 2.58 Å and 4 Fe (1 at 2.89 and 3 at 2.95 Å) [VAs₆ octahedron, angles 72 to 105°]", "Fe": "6 As at 2.41 to 2.69 Å and 4 V (1 at 2.89 and 3 at 2.95 Å) [FeAs₆ octahedron, uneven bonds, angles 71 to 107°]", "As1": "3 Fe (1 at 2.41 and 2 at 2.47 Å) and 3 V (2 at 2.52 and 1 at 2.58 Å)", "As2": "3 V (1 at 2.41 and 2 at 2.50 Å) and 3 Fe (2 at 2.46 and 1 at 2.69 Å)"}, "shortest_distances_of_other_pairs_Å": {"V–V": 3.38, "Fe–Fe": 3.38}, "lowest_mixture_of_other_formulas": [{"formula": "FeAs", "space_group": "Pnma", "share_of_atoms": 0.5, "formation_energy_eV_per_atom": -0.105, "structure_is_from": "the Materials Project"}, {"formula": "VAs", "space_group": "Cmcm", "share_of_atoms": 0.5, "formation_energy_eV_per_atom": -0.658, "structure_is_from": "the Materials Project"}], "energy_above_that_mixture_meV_per_atom": 26}, "notes_on_the_results": {"notes": ["Through its 6 As, V shares faces with 2 Fe, edges with 2 V and 4 Fe, and corners with 8 V (V–As–V 124 to 137°) and 4 Fe. Through its 6 As, Fe shares faces with 2 V, edges with 4 V and 2 Fe, and corners with 4 V and 8 Fe (Fe–As–Fe 123 to 136°).", "Another structure of this formula, one from the Materials Project in space group Pmc2_1, lies 11 meV per atom above the crystal.", "It has no gap, as the valence and conduction bands overlap, by at least 0.43 eV."]}, "run_times": {"relaxation_and_ground_state": ["The learned potential PET-OMat, first guess at the structure, which DFT may not use (8 atoms): 10 s on 4 vCPUs (AMD EPYC).", "r²SCAN single point, 10 runs (8 atoms): from 18 s (90 k-points, spin-polarised) to 31 s (320 k-points, spin-polarised, light settings) on 4 vCPUs (AMD EPYC), summing to 4.5 min.", "r²SCAN single point, 22 runs (spin-polarised): from 12 s (8 atoms, 320 k-points, light settings) to 91 s (32 atoms, 224 k-points) on 16 vCPUs, summing to 8.5 min.", "r²SCAN relaxation, 4 runs (spin-polarised): from 23 s (8 atoms, 320 k-points, 6 steps) to 96 s (32 atoms, 80 k-points, 6 steps) on 16 vCPUs (AMD EPYC), summing to 3.0 min.", "r²SCAN single point (8 atoms, 400 k-points, spin-polarised, light settings): 3.2 min on 16 vCPUs (AMD EPYC).", "r²SCAN single point with band energies, 4 runs (8 atoms, 896 k-points, spin-polarised): from 18 s (bands at 14 k-points) to 35 s (bands at 491 k-points) on 16 vCPUs (AMD EPYC), summing to 1.9 min.", "Together these used 4.8 vCPU-hours."]}}